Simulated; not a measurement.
{"material": "amorphous Sc₂O₃ on GaN", "family": "amorphous insulators on GaN and silicon carbide", "design": {"channel": "GaN", "host": "Sc", "guest": null, "share": 0.3, "nitrogen": 0}, "what": "one cell of amorphous Sc₂O₃", "formula": "Sc42O63", "method": "Quenched from the melt with the learned potential PET-MAD, which also gave the vibrations, and relaxed with its cell in r²SCAN (our DFT code). The gap with vibrations is from one snapshot, so its difference from the gap at rest is noisy. A gap is at Γ. It passes over one filled level for every 20 anions, and up to as many empty ones that are spread over fewer than ten atoms. Our DFT code is version 0.2.0, and VASP is version 6.6.1, in our patched build r10. PET-MAD gives forces in two ways, as the gradient of its energy and by a quicker direct prediction, which needn't agree with it. This cell was quenched with the gradient, and the glasses in the method's own check against measurements with the direct forces. The optical permittivity is from r²SCAN in VASP.", "check_against_measurements": {"summary": "Barriers for holes were compared with 18 photoemission values from three groups, mostly of simple oxides on GaN. A change of insulator within one group's values was 0.63 eV off, against 1.03 eV for predicting no change, but among the metal oxides alone it was hardly better than predicting no change. Barriers for electrons failed the same check (1.6 eV off, no better than no change), and oxynitrides, the interface's own dipole and the other properties are unchecked.", "properties": {"barrier for holes": {"bar": "missed, with an error in a change of 0.63 eV, where 0.5 was allowed and predicting no change gives 1.03", "least_change_taken_as_resolved": "0.65 eV"}}, "failed": {"barrier for electrons": "an error in a change of 1.63 eV, against a bar of 0.50 and 1.60 for predicting no change"}}, "known_limit": "Against 12 measured cases on GaN and SiC, ten of this method's conduction edges were within about 0.8 eV, as often high as low. MgO's was about 3 eV too low, and that of an oxide of Al and Ti 1.5 eV too high. So a change in the barrier for electrons between insulators was no better than predicting none.", "caveats": ["By our own rule, a cell is partly crystallised if its cations' strongest Bragg peak is over half a perfect crystal's. Glassy ones have 0.15 to 0.4 of it, and some lie between.", "The hybrid's gaps of these glasses can miss those of real films by about 2 eV either way. Silica's is 9.9 eV against a measured 8.9 (Afanas'ev and Stesmans, 2000), and MgO's barriers on GaN are 2.3 eV for holes and 0.1 for electrons, against a measured 1.2 and 2.8 (Supardan and colleagues, 2019)."], "quench_ps": 14.4, "partly_crystallised": false, "density_g_cm3": 3.719, "optical_permittivity_zz": 4.274, "gap_ev": {"r2scan": 4.427, "hse06": 5.66, "dielectric_dependent_pbe0": 6.261, "dielectric_dependent_pbe0_with_vibrations": 5.938}, "cations": {"Sc": {"anions_around": 5.929, "median_bond_angstrom": 2.111}}, "largest_force_left_ev_angstrom": 0.021, "structure_from_learned_potential": {"lattice_angstrom": [[10.923, 0.0, 0.0], [0.0, 10.923, 0.0], [0.0, 0.0, 10.923]], "sites_fractional": [["Sc", 0.83, 0.1134, 0.7479], ["O", 0.3009, 0.5669, 0.7003], ["O", 0.3839, 0.3711, 0.8229], ["Sc", 0.2258, 0.6932, 0.5957], ["Sc", 0.7365, 0.6886, 0.2585], ["O", 0.1449, 0.6561, 0.2917], ["O", 0.9674, 0.2367, 0.7245], ["Sc", 0.9294, 0.1932, 0.3752], ["O", 0.8587, 0.7571, 0.8825], ["O", 0.1239, 0.8054, 0.4804], ["O", 0.0821, 0.5601, 0.5167], ["O", 0.3689, 0.8889, 0.2017], ["O", 0.134, 0.782, 0.7409], ["O", 0.3879, 0.8691, 0.9528], ["Sc", 0.2364, 0.9347, 0.0535], ["Sc", 0.5167, 0.663, 0.6922], ["Sc", 0.9392, 0.4481, 0.1787], ["O", 0.8301, 0.1859, 0.9219], ["Sc", 0.4424, 0.2903, 0.3869], ["Sc", 0.8615, 0.1616, 0.1082], ["O", 0.2477, 0.5555, 0.946], ["Sc", 0.7885, 0.9445, 0.4464], ["Sc", 0.9429, 0.3524, 0.8934], ["Sc", 0.3393, 0.2181, 0.9265], ["O", 0.6935, 0.9356, 0.8318], ["O", 0.6986, 0.6281, 0.7502], ["O", 0.1527, 0.2743, 0.908], ["Sc", 0.6273, 0.0499, 0.2259], ["O", 0.3661, 0.8017, 0.6827], ["O", 0.1513, 0.932, 0.2333], ["O", 0.3429, 0.9612, 0.4456], ["O", 0.2582, 0.2245, 0.3389], ["Sc", 0.1125, 0.1131, 0.8018], ["Sc", 0.7573, 0.8734, 0.9957], ["O", 0.1606, 0.0608, 0.6191], ["Sc", 0.428, 0.4956, 0.9692], ["O", 0.3927, 0.2216, 0.5577], ["O", 0.5334, 0.4072, 0.2727], ["O", 0.3517, 0.3446, 0.0724], ["Sc", 0.3176, 0.0617, 0.2736], ["Sc", 0.0022, 0.4018, 0.6119], ["O", 0.6009, 0.9423, 0.0722], ["Sc", 0.2468, 0.8106, 0.3389], ["Sc", 0.5049, 0.8485, 0.4507], ["Sc", 0.0292, 0.8392, 0.8811], ["Sc", 0.5151, 0.9936, 0.8745], ["O", 0.774, 0.4179, 0.8463], ["Sc", 0.5229, 0.2965, 0.1307], ["O", 0.6456, 0.5807, 0.3773], ["O", 0.6919, 0.705, 0.0732], ["Sc", 0.6657, 0.2714, 0.9131], ["Sc", 0.2985, 0.7273, 0.8571], ["Sc", 0.7195, 0.4144, 0.3871], ["Sc", 0.0313, 0.9227, 0.5903], ["O", 0.5917, 0.4197, 0.0057], ["O", 0.7701, 0.063, 0.5836], ["O", 0.6161, 0.2831, 0.4653], ["O", 0.3893, 0.6212, 0.1513], ["O", 0.5076, 0.021, 0.6876], ["O", 0.0559, 0.3129, 0.4476], ["O", 0.864, 0.8147, 0.3144], ["O", 0.8366, 0.3222, 0.2759], ["O", 0.8027, 0.065, 0.2878], ["O", 0.8868, 0.9677, 0.0782], ["O", 0.1303, 0.4399, 0.1972], ["O", 0.3026, 0.0767, 0.8124], ["O", 0.6673, 0.241, 0.7252], ["O", 0.5684, 0.7751, 0.2852], ["Sc", 0.7629, 0.798, 0.7082], ["O", 0.9712, 0.0167, 0.4405], ["O", 0.105, 0.9949, 0.9404], ["Sc", 0.1677, 0.4653, 0.3803], ["Sc", 0.202, 0.6105, 0.1165], ["O", 0.0229, 0.4752, 0.7792], ["O", 0.6081, 0.9968, 0.4135], ["Sc", 0.468, 0.5794, 0.3299], ["O", 0.4717, 0.6504, 0.8748], ["O", 0.3698, 0.7044, 0.4409], ["O", 0.5137, 0.1632, 0.9424], ["O", 0.1606, 0.7639, 0.0079], ["O", 0.904, 0.5237, 0.0227], ["O", 0.3447, 0.4518, 0.4307], ["O", 0.2715, 0.1153, 0.095], ["Sc", 0.3818, 0.4006, 0.6357], ["Sc", 0.7637, 0.5906, 0.9315], ["O", 0.8819, 0.8044, 0.5617], ["O", 0.1945, 0.3464, 0.6419], ["Sc", 0.2042, 0.21, 0.5192], ["O", 0.4784, 0.1552, 0.2565], ["Sc", 0.4939, 0.7901, 0.1095], ["O", 0.9585, 0.9764, 0.7553], ["Sc", 0.3376, 0.9873, 0.6477], ["Sc", 0.9807, 0.6889, 0.4173], ["Sc", 0.701, 0.4319, 0.6777], ["Sc", 0.1566, 0.2606, 0.128], ["O", 0.9802, 0.3001, 0.0679], ["O", 0.68, 0.1959, 0.1126], ["O", 0.5372, 0.4935, 0.6231], ["O", 0.6148, 0.7917, 0.5882], ["Sc", 0.5996, 0.1375, 0.578], ["O", 0.0226, 0.1462, 0.2271], ["O", 0.8809, 0.5705, 0.3082], ["Sc", 0.9735, 0.9591, 0.2449], ["Sc", 0.1962, 0.4404, 0.812], ["O", 0.8257, 0.4231, 0.5482]]}, "structure_after_r2scan": {"lattice_angstrom": [[11.02, -0.179, 0.058], [-0.179, 10.747, 0.222], [0.058, 0.222, 10.928]], "sites_fractional": [["Sc", 0.8292, 0.101, 0.7466], ["O", 0.3113, 0.5635, 0.6846], ["O", 0.3812, 0.3723, 0.8191], ["Sc", 0.2287, 0.6959, 0.5939], ["Sc", 0.7554, 0.6826, 0.2357], ["O", 0.1858, 0.6394, 0.2908], ["O", 0.9728, 0.2275, 0.7235], ["Sc", 0.9166, 0.1827, 0.3877], ["O", 0.8533, 0.752, 0.8893], ["O", 0.118, 0.796, 0.4754], ["O", 0.088, 0.5543, 0.518], ["O", 0.3668, 0.8877, 0.1988], ["O", 0.1365, 0.7735, 0.7393], ["O", 0.3881, 0.8735, 0.9522], ["Sc", 0.2327, 0.9307, 0.0526], ["Sc", 0.5125, 0.6639, 0.6818], ["Sc", 0.9287, 0.446, 0.1965], ["O", 0.8341, 0.1692, 0.9222], ["Sc", 0.4426, 0.2794, 0.3846], ["Sc", 0.8578, 0.1559, 0.112], ["O", 0.2522, 0.557, 0.937], ["Sc", 0.7787, 0.9331, 0.4501], ["Sc", 0.9526, 0.3296, 0.8822], ["Sc", 0.3363, 0.2178, 0.9285], ["O", 0.7035, 0.9447, 0.8195], ["O", 0.6892, 0.6253, 0.7601], ["O", 0.1465, 0.2701, 0.9109], ["Sc", 0.6231, 0.0358, 0.2325], ["O", 0.3671, 0.809, 0.6732], ["O", 0.15, 0.9267, 0.2312], ["O", 0.3428, 0.9592, 0.439], ["O", 0.2556, 0.2224, 0.3353], ["Sc", 0.1163, 0.1064, 0.7965], ["Sc", 0.7564, 0.8819, 0.9894], ["O", 0.1626, 0.0547, 0.6168], ["Sc", 0.4293, 0.4984, 0.9613], ["O", 0.3838, 0.2076, 0.5578], ["O", 0.5216, 0.4025, 0.2648], ["O", 0.353, 0.3474, 0.0674], ["Sc", 0.3102, 0.0622, 0.2681], ["Sc", 0.005, 0.3986, 0.6109], ["O", 0.6008, 0.9587, 0.0517], ["Sc", 0.2507, 0.8073, 0.3381], ["Sc", 0.5072, 0.8551, 0.4453], ["Sc", 0.029, 0.8242, 0.8796], ["Sc", 0.518, 0.0022, 0.8756], ["O", 0.7919, 0.4206, 0.8635], ["Sc", 0.5225, 0.2944, 0.1256], ["O", 0.6385, 0.5905, 0.3485], ["O", 0.6667, 0.7211, 0.0639], ["Sc", 0.6773, 0.2679, 0.9205], ["Sc", 0.3033, 0.7369, 0.8519], ["Sc", 0.7252, 0.431, 0.4009], ["Sc", 0.0353, 0.9163, 0.588], ["O", 0.5959, 0.4299, 0.994], ["O", 0.7905, 0.0843, 0.5648], ["O", 0.6076, 0.2987, 0.4731], ["O", 0.4014, 0.621, 0.14], ["O", 0.5148, 0.0294, 0.691], ["O", 0.048, 0.307, 0.4493], ["O", 0.8692, 0.8046, 0.3255], ["O", 0.8266, 0.3194, 0.297], ["O", 0.7988, 0.0547, 0.2902], ["O", 0.8829, 0.9614, 0.088], ["O", 0.1228, 0.4382, 0.195], ["O", 0.303, 0.0801, 0.8093], ["O", 0.6816, 0.242, 0.7319], ["O", 0.5987, 0.8364, 0.2773], ["Sc", 0.7642, 0.7933, 0.7178], ["O", 0.9718, 0.0059, 0.4381], ["O", 0.1024, 0.9838, 0.9358], ["Sc", 0.17, 0.4668, 0.3782], ["Sc", 0.2144, 0.6028, 0.113], ["O", 0.0284, 0.4711, 0.7774], ["O", 0.6063, 0.0177, 0.4303], ["Sc", 0.4588, 0.5674, 0.3204], ["O", 0.4689, 0.6584, 0.8614], ["O", 0.3837, 0.7046, 0.4355], ["O", 0.5114, 0.1735, 0.9438], ["O", 0.1601, 0.756, 0.0089], ["O", 0.8382, 0.5672, 0.1014], ["O", 0.3457, 0.4421, 0.4306], ["O", 0.2605, 0.1166, 0.091], ["Sc", 0.3869, 0.394, 0.6295], ["Sc", 0.7383, 0.5834, 0.9502], ["O", 0.881, 0.7943, 0.5726], ["O", 0.1954, 0.3408, 0.6408], ["Sc", 0.1974, 0.2098, 0.514], ["O", 0.4768, 0.1486, 0.2524], ["Sc", 0.4989, 0.8017, 0.1072], ["O", 0.9585, 0.9642, 0.7511], ["Sc", 0.3476, 0.0064, 0.639], ["Sc", 0.9601, 0.68, 0.4482], ["Sc", 0.7049, 0.4406, 0.6939], ["Sc", 0.1433, 0.2626, 0.1231], ["O", 0.9629, 0.3176, 0.0659], ["O", 0.6831, 0.2014, 0.1118], ["O", 0.5441, 0.4923, 0.6231], ["O", 0.6264, 0.7993, 0.58], ["Sc", 0.6147, 0.1429, 0.5766], ["O", 0.0151, 0.1499, 0.2266], ["O", 0.8809, 0.5598, 0.3362], ["Sc", 0.9743, 0.9536, 0.2514], ["Sc", 0.2018, 0.4418, 0.8042], ["O", 0.8272, 0.4432, 0.5625]]}, "run_times": ["r²SCAN and HSE06 on the channel's crystal in our DFT code (4 atoms): 11 s on 16 vCPUs (Intel Xeon).", "melt and quench of the insulator on the channel with PET-MAD, 10 runs (287 atoms): 556 to 1,922 s each on 16 vCPUs (AMD EPYC, Intel Xeon).", "r²SCAN relaxation of the stack in our DFT code, 10 runs (377 atoms): 369 to 1,506 s each on 16 vCPUs (AMD EPYC, Intel Xeon).", "melt, quench and vibrations of the glass with PET-MAD, on its energy's gradient, 6 runs (105 atoms): 5,042 to 5,521 s each on 4 vCPUs (AMD EPYC).", "r²SCAN relaxation of the glass in our DFT code, 6 runs (105 atoms): 100 to 505 s each on 16 vCPUs (AMD EPYC, Intel Xeon).", "levels of the glass in our DFT code, once with HSE06 and twice with dielectric-dependent PBE0, 6 runs (105 atoms): 187 to 273 s each on 16 vCPUs (AMD EPYC)."]}